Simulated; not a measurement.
{"formula": "Sc9Zr4In11", "space_group": "Cmmm", "property": "relaxed structure and formation energy", "method": {"name": "r²SCAN", "program": "dft", "known_error": "On alloys and other crystals with few anions or none in our tests, it missed measured formation enthalpies by 0.05 eV per atom and volumes by 1.5% on average. Its competing phases and elements may have used any of our builds. Put on one zero, their energies agreed within 0.13 meV per atom in nine of ten, but about one magnetic run in fifty ended in another state."}, "notes": ["A learned potential took the relaxation's first steps, and DFT finished it. No distortion of lower symmetry was looked for, except any that an order of spins or orbitals brings, so the crystal may be unstable against one.", "The hull is built from a list of measured and predicted phases of these elements, in the same method. Most of those were relaxed by a learned potential and then loosely by DFT, which in a few left the potential's cell as it was.", "In our tests the cohesive energies of 22 transition metals missed by 0.4 eV per atom on average, and a compound carries its elements' errors in proportion.", "The states at the Fermi level are averaged over about 0.1 eV.", "A label such as Sc1 counts that element's sites, in the structure's order.", "The formation energy is relative to hcp Sc (ferromagnetic in r²SCAN, unlike the real metal; the moments lower that metal by about 40 meV per Sc atom), ω-Zr (lower in r²SCAN than its usual form) and tetragonal In.", "Our list of phases has no other structure of this formula, so none was compared.", "r²SCAN can give a metal moments that are too large, or that the real one lacks, and can choose the wrong order."], "caution": "Some of these results are doubtful; see the notes after them.", "values": {"formation_energy_eV_per_atom": -0.437, "energy_above_hull_meV_per_atom": 68, "cohesive_energy_eV_per_atom": 4.0, "band_gap_eV": 0.0, "states_at_fermi_level_per_eV_per_atom": 0.48, "unenhanced_sommerfeld_coefficient_mJ_per_K2_per_mol_of_atoms": 1.14, "density_g_per_cm3": 6.27, "volume_Å3_per_atom": 22.42, "magnetic_order": "antiferromagnetic", "kind_of_order_is_decided_in_this_method": false, "net_moment_μB_per_formula_unit": 0.0, "dimensions_of_bonding": 3, "is_polar": false, "nearest_neighbours_Å": {"Sc–Zr": 2.98, "In–In": 3.07, "Sc–In": 3.12}, "neighbours": {"Sc1": "4 Zr at 2.98 Å, 2 Sc at 3.15 Å and 4 In at 3.18 Å", "Sc2": "8 In (2 at 3.12, 4 at 3.14 and 2 at 3.15 Å) and 4 Sc (2 at 3.15, 1 at 3.21 and 1 at 3.31 Å) [cuboctahedron]", "Sc3": "1 Zr at 3.06 Å, 8 In at 3.14 to 3.28 Å and 3 Sc (2 at 3.15 and 1 at 3.21 Å) [cuboctahedron]", "Zr": "2 Sc at 2.98 and 3.06 Å, 3 Zr (1 at 3.09 and 2 at 3.15 Å) and 6 In (2 at 3.10, 2 at 3.13 and 2 at 3.23 Å)", "In1 and In4": "8 Sc at 3.14 Å and 4 In at 3.15 to 3.37 Å [cuboctahedron]", "In2": "4 Sc at 3.12 Å, 4 Zr at 3.13 Å and 4 In (2 at 3.15 and 2 at 3.19 Å) [cuboctahedron]", "In3": "3 In (2 at 3.15 and 1 at 3.37 Å), 6 Sc (2 at 3.18 and 4 at 3.28 Å) and 4 Zr at 3.23 Å", "In5": "4 In (1 at 3.07, 2 at 3.15 and 1 at 3.19 Å), 2 Zr at 3.10 Å and 6 Sc (2 at 3.15, 2 at 3.16 and 2 at 3.20 Å) [cuboctahedron]"}, "lowest_mixture_of_other_formulas": [{"formula": "ScIn", "space_group": "P4/mmm", "share_of_atoms": 0.75, "formation_energy_eV_per_atom": -0.556, "structure_is_from": "the Materials Project"}, {"formula": "Zr5In3", "space_group": "I4/mcm", "share_of_atoms": 0.167, "formation_energy_eV_per_atom": -0.375, "structure_is_by_analogy": true}, {"formula": "Zr3In", "space_group": "Pm-3m", "share_of_atoms": 0.083, "formation_energy_eV_per_atom": -0.298, "structure_is_from": "the Materials Project"}], "energy_above_that_mixture_meV_per_atom": 68}, "structure": {"cell": {"a": 18.07, "b": 18.895, "c": 3.152}, "sites": [["Sc", "2a", 0, 0, 0], ["Sc", "8p", 0.1188, 0.4124, 0], ["Sc", "8p", 0.1234, 0.2426, 0], ["Zr", "8p", 0.141, 0.0817, 0], ["In", "2c", 0.5, 0, 0.5], ["In", "4h", 0.2638, 0, 0.5], ["In", "4j", 0, 0.146, 0.5], ["In", "4j", 0, 0.3245, 0.5], ["In", "8q", 0.2431, 0.331, 0.5]], "relaxed_in": "r²SCAN", "before_relaxation": {"source": "a calculated one from the Alexandria database", "space_group": "Cmmm", "cell": {"a": 18.017, "b": 18.977, "c": 3.162}, "sites": [["Sc", "2a", 0, 0, 0], ["Sc", "8p", 0.1192, 0.4122, 0], ["Sc", "8p", 0.1235, 0.2424, 0], ["Zr", "8p", 0.141, 0.0813, 0], ["In", "2c", 0.5, 0, 0.5], ["In", "4h", 0.263, 0, 0.5], ["In", "4j", 0, 0.1454, 0.5], ["In", "4j", 0, 0.324, 0.5], ["In", "8q", 0.2434, 0.3311, 0.5]]}}, "notes_on_the_results": {"notes": ["The magnetic order is undecided, since the lowest states are too close to rank with confidence."]}, "run_times": {"relaxation_and_ground_state": ["The learned potential PET-MAD, first guess at the structure, which DFT may not use (24 atoms): 11 s on 4 vCPUs (Intel Xeon).", "r²SCAN single point, 2 runs (24 atoms): 34 s (56 k-points, light settings) and 66 s (20 k-points, spin-polarised) on 4 vCPUs (Intel Xeon).", "r²SCAN single point, 89 runs (spin-polarised): from 11 s to 12 min (both of those: 24 atoms, 56 k-points, light settings) on 16 vCPUs, summing to 2.7 h.", "r²SCAN relaxation, 5 runs (spin-polarised): from 89 s (24 atoms, 80 k-points, 6 steps) to 4.3 min (24 atoms, 80 k-points, 5 steps) on 16 vCPUs (Intel Xeon), summing to 13 min.", "r²SCAN single point with band energies (48 atoms, 88 k-points, bands at 66 k-points, spin-polarised): 9.8 min on 16 vCPUs (Intel Xeon).", "Together these used 49 vCPU-hours."]}}